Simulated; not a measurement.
{"formula": "CoGaCrO4", "space_group": "P4_122", "property": "relaxed structure and formation energy", "method": {"name": "r²SCAN+U (U = 2.3 eV on Co and 1 eV on Cr)", "program": "dft", "known_error": "On oxides and halides with a U in our tests, it missed measured formation enthalpies by 0.03 eV per atom and volumes by 1% on average. Its competing phases and elements may have used any of our builds. Put on one zero, their energies agreed within 0.13 meV per atom in nine of ten, but about one magnetic run in fifty ended in another state."}, "notes": ["A learned potential took the relaxation's first steps, and DFT finished it. No distortion of lower symmetry was looked for, except any that an order of spins or orbitals brings, so the crystal may be unstable against one.", "The hull is built from a list of measured and predicted phases of these elements, in the same method. Most of those were relaxed by a learned potential and then loosely by DFT, which in a few left the potential's cell as it was.", "The energies of the metals with a U, and of O₂, F₂ and Cl₂, each have a shift that is fitted to measured formation enthalpies.", "A label such as O1 counts that element's sites, in the structure's order.", "The formation energy is relative to Co's fitted energy, α-Ga, Cr's fitted energy and O₂'s fitted energy.", "Our list of phases has no other structure of this formula, so none was compared.", "In our tests on oxides, the gap in r²SCAN with a U missed measured ones by 0.5 eV on average, and was about as often too wide as too narrow.", "r²SCAN+U can choose the wrong magnetic order, or give one to a crystal that really has none."], "caution": "Some of these results are doubtful; see the notes after them.", "values": {"formation_energy_eV_per_atom": -2.041, "energy_above_hull_meV_per_atom": 2, "band_gap_eV": 2.96, "gap_is_direct": false, "least_direct_gap_eV": 3.08, "density_g_per_cm3": 5.56, "volume_Å3_per_atom": 10.45, "magnetic_order": "ferrimagnetic", "kind_of_order_is_decided_in_this_method": true, "net_moment_μB_per_formula_unit": 0.0, "dimensions_of_bonding": 3, "is_polar": false, "nearest_neighbours_Å": {"Co–O": 1.99, "Ga–O": 1.99, "Cr–O": 2.0}, "neighbours": {"Co": "4 O at 1.99 Å [CoO₄ tetrahedron]", "Ga": "6 O at 1.99 Å [GaO₆ octahedron, angles 84 to 96°]", "Cr": "6 O at 2.00 Å [CrO₆ octahedron, angles 84 to 96°]", "O1": "1 Co at 1.99 Å, 2 Ga at 1.99 Å and 1 Cr at 2.00 Å", "O2": "1 Co at 1.99 Å, 1 Ga at 1.99 Å and 2 Cr at 2.00 Å"}, "shortest_distances_of_other_pairs_Å": {"Ga–Ga": 2.95, "Ga–Cr": 2.96, "Cr–Cr": 2.97, "Co–Cr": 3.46, "Co–Ga": 3.47, "Co–Co": 3.61}, "lowest_mixture_of_other_formulas": [{"formula": "CoCr2O4", "space_group": "Fd-3m", "share_of_atoms": 0.5, "formation_energy_eV_per_atom": -2.13, "structure_is_from": "the Materials Project"}, {"formula": "CoGa2O4", "space_group": "Fd-3m", "share_of_atoms": 0.5, "formation_energy_eV_per_atom": -1.956, "structure_is_from": "the Materials Project"}], "energy_above_that_mixture_meV_per_atom": 2}, "structure": {"cell": {"a": 5.915, "c": 8.361}, "sites": [["Co", "4c", 0.2515, 0.2515, 0.375], ["Ga", "4a", 0, 0.2482, 0], ["Cr", "4b", 0.5, 0.2484, 0], ["O", "8d", 0.0223, 0.2488, 0.7625], ["O", "8d", 0.249, 0.4741, 0.9883]], "relaxed_in": "r²SCAN+U (U = 2.3 eV on Co and 1 eV on Cr)", "before_relaxation": {"source": "a calculated one from the Open Quantum Materials Database", "space_group": "P4_122", "cell": {"a": 5.921, "c": 8.346}, "sites": [["Co", "4c", 0.251, 0.251, 0.375], ["Ga", "4a", 0, 0.2486, 0], ["Cr", "4b", 0.5, 0.2487, 0], ["O", "8d", 0.0207, 0.2481, 0.761], ["O", "8d", 0.2483, 0.4765, 0.9901]]}}, "notes_on_the_results": {"notes": ["Through its 4 O, Co shares corners with 6 Ga and 6 Cr. Through its 6 O, Ga shares edges with 2 Ga and 4 Cr, and corners with 6 Co. Through its 6 O, Cr shares edges with 4 Ga and 2 Cr, and corners with 6 Co.", "Occupations of the d shells' natural orbitals, out of 1 for each spin, with U = 2.3 eV on Co and 1 eV on Cr: Co, majority 1.00 × 2, 0.99 × 3 and minority 0.99 × 2, 0.10, 0.09 × 2; Cr, majority 0.99, 0.98 × 2, 0.31 × 2 and minority 0.24 × 2, 0.09, 0.08 × 2.", "The electrons with a U may settle in several states, and this is the lowest that a search found in this cell.", "The band gap is indirect, from a point near k = (0.22, 0.2, 0) to a point near k = (0.5, 0.5, 0.43). Both edges of the gap belong to the spin of the negative moments. The least direct gap within one spin lies at Γ. Here k is in the reciprocal axes of the conventional cell."]}, "run_times": {"relaxation_and_ground_state": ["The learned potential PET-OMat, first guess at the structure, which DFT may not use (28 atoms): 13 s on 4 vCPUs (AMD EPYC).", "r²SCAN+U single point, 11 runs (28 atoms): from 17 s (36 k-points, spin-polarised, light settings) to 45 s (36 k-points, spin-polarised) on 4 vCPUs (AMD EPYC), summing to 5.4 min.", "r²SCAN+U single point, 31 runs (spin-polarised): from 13 s (56 atoms, 16 k-points, light settings) to 95 s (56 atoms, 96 k-points) on 16 vCPUs, summing to 11 min.", "r²SCAN+U search for the lowest filling of the orbitals, 2 runs (28 atoms, 8 k-points, spin-polarised, light settings): 25 to 96 s each on 4 vCPUs (AMD EPYC).", "r²SCAN+U relaxation, 2 runs (spin-polarised): 22 s (28 atoms, 36 k-points, 6 steps) and 43 s (56 atoms, 16 k-points, 5 steps) on 16 vCPUs (AMD EPYC).", "r²SCAN+U single point with band energies, 3 runs (28 atoms, 192 k-points, spin-polarised): from 30 s (bands at 27 k-points) to 55 s (bands at 67 k-points) on 16 vCPUs (AMD EPYC), summing to 2.2 min.", "Together these used 4.4 vCPU-hours."]}}